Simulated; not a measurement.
{"formula": "Ag2GaAlSe4", "space_group": "I-4", "property": "point defect", "of": {"defect": "Ag vacancy", "site": ["Ag", "2c", 0, 0.5, 0.25]}, "method": {"name": "DD-RSH-CAM supercell at one k-point, with the atoms held where r²SCAN+rVV10 left them after a search in PBEsol, and corrected for its size", "program": "VASP 6.6.1, with our DFT code for the band gap and the permittivities, and pydefect 0.10.1 for the correction", "known_error": "This sort of defect wasn't checked systematically, but donors' levels deeper than 0.1 eV were 0.4 eV from measured ones on average, and anion vacancies' 0.2 eV."}, "notes": ["Charges from +1 to −1 were calculated, in a supercell of 48 atoms whose images lie 10.9 Å apart. There, at one mean-value k-point, away from Γ, VASP relaxed seven defect structures with PBEsol, and then, with r²SCAN+rVV10, the best at each charge that the defect held. A relaxation stops, often at its first step in the second functional, once it is predicted to gain under 4 meV more in the first or 8 meV in the second, and that gain is counted. One that runs out of steps may have up to 50 meV left. The size correction (after Kumagai and Oba) uses a static permittivity of 9.2 to 9.4 by axis. Of two sites it is on the one that is lowest at a charge of −1, by 0.04 eV in PBEsol. Its other charges were started only there, and on another site its levels may differ.", "The remaining notes are on the crystal's structure and ground state.", "r²SCAN+rVV10 puts Cu's and Ag's filled d levels too high, so such a compound's gap is typically 0.6 to 1.1 eV too narrow, and can close."], "caution": "Some of these results are doubtful; see the notes after them.", "values": {"stable_charges": null, "transition_levels": null}, "structure": {"cell": {"a": 5.985, "c": 10.886}, "sites": [["Ag", "2a", 0, 0, 0], ["Ag", "2c", 0, 0.5, 0.25], ["Ga", "2b", 0, 0, 0.5], ["Al", "2d", 0, 0.5, 0.75], ["Se", "8g", 0.2163, 0.2509, 0.6259]], "relaxed_in": "r²SCAN+rVV10", "starting_structure": "a calculated one from the Open Quantum Materials Database"}, "ground_state": {"method": "r²SCAN+rVV10", "program": "our DFT code", "energy_above_hull_meV_per_atom": 1, "magnetic_order": "none"}, "notes_on_the_results": {"notes": ["VASP then ran DD-RSH-CAM on two of the defect's structures and on the perfect cell, with the atoms held. Those are the states that were stable in r²SCAN or might become so, and the hybrid hasn't tested any other charge. The valence-band top is the perfect cell's highest level, moved by r²SCAN's step from its k-point to the true top, and the gap of 2.4 eV is DD-RSH-CAM's by our DFT code. DD-RSH-CAM's share of exact exchange falls from 100% at short range to 15% at long range, which is the inverse of the crystal's electronic permittivity, and is half way between at 0.4 Å.", "Its levels in DD-RSH-CAM aren't settled, since at a charge of 0 a carrier has a wide orbital, which in so small a cell gains up to 0.3 eV too much by exchange with itself.", "Counting from the valence-band top, the study from r²SCAN+rVV10's energies, in HSE06's gap of 1.9 eV, has (0/−1) shallow, about 0.08 eV from the valence-band top by a hydrogen-like model.", "These further numbers aren't settled. By DD-RSH-CAM's own states, at 0 and −1, (0/−1) lies 0.22 eV above the valence-band top. The energy of so spread a hole depends on the cell. At its one k-point, the perfect crystal's highest filled level lies 0.20 eV below the valence-band top, and the hole gains up to 0.25 eV by exchange with itself."]}, "run_times": {"this_property": ["Our DFT code, r²SCAN DFPT permittivity and Born charges with their ground state (8 atoms, 128 k-points, further k-points of its own for the field's response): 2.1 min on 4 vCPUs (Intel Xeon 6975P-C).", "Our DFT code, RPA@r²SCAN dielectric matrix at one q-point with its ground state (8 atoms, 4 k-points, 813 empty bands, 150 eV screening cutoff): 12 s on 16 vCPUs (AMD EPYC).", "Our DFT code, DD-RSH-CAM single point (8 atoms, 75 k-points): 53 s on 16 vCPUs (AMD EPYC).", "Our DFT code, DD-RSH-CAM's screened stand-in single point with band energies (8 atoms, 75 k-points, bands at 2 k-points): 81 s on 16 vCPUs (AMD EPYC).", "Our DFT code, r²SCAN single point, 2 runs (8 atoms): 8 s (4×4×4 k-mesh) and 15 s (200 k-points) on 4 vCPUs (AMD EPYC).", "Our DFT code, r²SCAN single point with band energies, 3 runs (8 atoms): from 9 s (4×4×4 k-mesh, bands at 3 k-points) to 21 s (4×4×4 k-mesh, bands at 62 k-points) on 4 vCPUs (AMD EPYC), summing to 40 s.", "Our DFT code, HSE06 single point with band energies (8 atoms, 75 k-points, bands at 2 k-points): 57 s on 16 vCPUs (AMD EPYC).", "Our DFT code, r²SCAN DFPT Γ-point phonons, permittivity and Born charges with their ground state (8 atoms, 128 k-points, further k-points of its own for the field's response): 78 s on 16 vCPUs (AMD EPYC).", "pydefect, finite-size charge corrections, 9 runs: 2 to 3 s each on 4 vCPUs (Intel Xeon), summing to 19 s.", "Its runs, timed or not, include those on the perfect crystal, and the semilocal search for the defect's structures."]}}